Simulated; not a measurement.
{"formula": "CsInBrCl", "space_group": "R3m", "property": "spin–orbit splittings at the band edges", "method": {"name": "r²SCAN with spin–orbit coupling", "program": "dft", "known_error": "In our tests on 11 semiconductors with no atom heavier than tellurium, r²SCAN's split-off energies were typically 5% under the measured ones (in Carrier and Wei, arXiv:cond-mat/0403409), while its gaps are usually too narrow, and its spin splittings have had only one test against measurement (Sakano et al., arXiv:1205.3005)."}, "notes": ["The bands, and so the gap, were made self-consistent with spin–orbit coupling, with no atom moved.", "Coordinates of k are in the reciprocal axes of the conventional cell.", "The remaining notes are on the crystal's structure and ground state.", "The gap of a halide in r²SCAN+rVV10 is typically 25 to 35% too narrow, by our tests."], "structure": {"cell": {"a": 4.634, "c": 24.667}, "sites": [["Cs", "3a", 0, 0, 0], ["In", "3a", 0, 0, 0.1606], ["Br", "3a", 0, 0, 0.5709], ["Cl", "3a", 0, 0, 0.7524]], "relaxed_in": "r²SCAN+rVV10", "starting_structure": "a calculated one from the Alexandria database"}, "values": {"r²SCAN_gap_without_the_coupling_eV": 3.05, "r²SCAN_gap_with_the_coupling_eV": 3.0, "valence_top_at": "near k = (0.31, 0.33, 1.04)", "conduction_bottom_at": "zone-boundary point k = (0, 0, 1.5)", "valence_spin_splitting_meV": 62, "conduction_spin_splitting_meV": 0, "conduction_spin_splitting_coefficient_α_eV_Å": "under 0.05"}, "ground_state": {"method": "r²SCAN+rVV10", "program": "dft", "energy_above_hull_meV_per_atom": 127, "magnetic_order": "none"}, "notes_on_the_results": {"notes": ["Without the coupling, neither edge is a threefold level that lies clear of the other bands, so no split-off energy is given.", "Spins at the valence edge: the band's two branches lie 62 meV apart. The edge is a valley away from the k-points at which time reversal makes them meet, so it has no linear coefficient. Of such points the band comes nearest to the edge at the zone-boundary point k = (0, 0, 1.5), 106 meV lower, near which its branches part by 2αk, with α of 0.22 eV Å across [0 0 1] and next to nothing along it.", "Spins at the conduction edge: the band's two branches lie within 1 meV of each other. Near the zone-boundary point k = (0, 0, 1.5) they have no splitting that is linear in k, or one with a coefficient under 0.05 eV Å. The fit gives about 0.044, which is too small to be resolved here."]}, "run_times": {"this_property": ["r²SCAN single point, 2 runs (4 atoms): 8 s (64 k-points) and 10 s (256 k-points) on 4 vCPUs (Intel Xeon).", "r²SCAN single point with band energies, 2 runs (4 atoms, 64 k-points): 9 s (bands at 49 k-points) and 9 s (bands at 14 k-points) on 4 vCPUs (Intel Xeon).", "r²SCAN+SOC single point with band energies (4 atoms, 64 k-points, with a search for the band edges over many further k-points): 10 s on 16 vCPUs (Intel Xeon).", "Together these used 5.1 vCPU-minutes."]}}